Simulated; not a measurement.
{"series": "Crystals in P-62m with 3 Ni, 3 Pd and 1+2 X in the primitive cell: Hall coefficients", "what_changes": "the element X, and at times its site or the structure's type", "about": "These values are gathered from the members' own records, and the series may have further members that aren't given here. A pair of members is compared in the methods that have both. The methods disagree on it if two put it in opposite orders, each by more than any stated margin, and it's otherwise too close to tell if one is within that margin. Signs are counted likewise. A percentage is null where the mean size is within the margin. Agreement between methods doesn't show that they're right.", "quantities": [{"quantity": "the mean weak-field Hall coefficient at 295 K, for equal mean free paths, in 1e-10 m³/C", "methods_and_checks": ["Plane-wave PAW DFT, on perfect crystals at zero pressure, some of which may really be disordered, or stable only at another pressure or temperature. The main method is r²SCAN. Every method takes the main one's 0 K lattice. The transport is semiclassical, and the scattering isn't calculated: all states are assumed to have equal paths. The mean is a third of the Hall tensor's trace, and is negative for electrons. Our Hall coefficients missed their lab check, which was fixed beforehand for equal paths. In 15 nonmagnetic compounds at room temperature, two of them silicides and none an aluminide, the main method's differed from the measured ones by a median 59%, with one sign wrong, and 5 of 14 elements' signs were wrong too. For equal times the compounds' differed by 57%, with no sign wrong. With the phonons' own scattering they differed by 39%, with no sign wrong, in the 14 that gave a value. Most of the measurements are of films or were read off figures, and three doubtful ones were left out. Other studies of three of our worst misses, which we looked for only afterwards, differ from those used by up to tenfold and lie nearer to ours, so these figures may overstate our errors up to twofold."], "members": [{"member": "NiPdSi (P-62m)", "note": "The mean Hall coefficient's sign depends on the scattering: r²SCAN's for equal paths is the opposite of that for equal times, and so may be wrong.", "r²SCAN": 2.97, "PBEsol": 2.99, "LAK": 2.97, "HSE06": 2.06, "r²SCAN with spin–orbit coupling": 2.94}, {"member": "NiPdP (P-62m)", "note": "In HSE06 the program warned of a possible lower state, with a gap or unpaired spins, though true metals can get that warning too. None was searched for. For a field along at least one axis, the Hall coefficient's sign depends on the scattering.", "r²SCAN": 1.12, "PBEsol": 1.35, "LAK": 0.58, "HSE06": 0.64, "r²SCAN with spin–orbit coupling": 1.19}, {"member": "NiPdAs (P-62m)", "note": "In HSE06 the program warned of a possible lower state, with a gap or unpaired spins, though true metals can get that warning too. None was searched for. In r²SCAN its bands' parts of the mean Hall coefficient for equal paths nearly cancel, so unequal scattering could change even its sign.", "r²SCAN": 0.422, "PBEsol": 0.573, "LAK": 0.153, "HSE06": 0.307, "r²SCAN with spin–orbit coupling": 0.402}], "agreement": {"margin": 0.05, "all methods": {"on_each_member's_sign": {"agree": 3, "disagree": 0}, "on_each_pair's_order": {"agree": 3, "disagree": 0}}, "PBEsol against r²SCAN": {"on_each_member's_sign": {"agree": 3, "disagree": 0}, "on_each_pair's_order": {"agree": 3, "disagree": 0}, "mean_difference": 0.134, "mean_absolute_difference_as_percent_of_the_mean_size": 8.9, "mean_absolute_difference_in_changes_between_members_as_percent_of_their_mean_size": 8.2}, "LAK against r²SCAN": {"on_each_member's_sign": {"agree": 3, "disagree": 0}, "on_each_pair's_order": {"agree": 3, "disagree": 0}, "mean_difference": -0.27, "mean_absolute_difference_as_percent_of_the_mean_size": 17.9, "mean_absolute_difference_in_changes_between_members_as_percent_of_their_mean_size": 21.2}, "HSE06 against r²SCAN": {"on_each_member's_sign": {"agree": 3, "disagree": 0}, "on_each_pair's_order": {"agree": 3, "disagree": 0}, "mean_difference": -0.502, "mean_absolute_difference_as_percent_of_the_mean_size": 33.4, "mean_absolute_difference_in_changes_between_members_as_percent_of_their_mean_size": 31.2}, "r²SCAN with spin–orbit coupling against r²SCAN": {"on_each_member's_sign": {"agree": 3, "disagree": 0}, "on_each_pair's_order": {"agree": 3, "disagree": 0}, "mean_difference": 0.00667, "mean_absolute_difference_as_percent_of_the_mean_size": 2.7, "mean_absolute_difference_in_changes_between_members_as_percent_of_their_mean_size": 3.9}}}, {"quantity": "the mean weak-field Hall coefficient at 295 K, for equal relaxation times, in 1e-10 m³/C", "methods_and_checks": ["Plane-wave PAW DFT, on perfect crystals at zero pressure, some of which may really be disordered, or stable only at another pressure or temperature. The main method is r²SCAN. Every method takes the main one's 0 K lattice. The transport is semiclassical, and the scattering isn't calculated: all states are assumed to have equal times. The mean is a third of the Hall tensor's trace, and is negative for electrons. Our Hall coefficients missed their lab check, which was fixed beforehand for equal paths. In 15 nonmagnetic compounds at room temperature, two of them silicides and none an aluminide, the main method's differed from the measured ones by a median 59%, with one sign wrong, and 5 of 14 elements' signs were wrong too. For equal times the compounds' differed by 57%, with no sign wrong. With the phonons' own scattering they differed by 39%, with no sign wrong, in the 14 that gave a value. Most of the measurements are of films or were read off figures, and three doubtful ones were left out. Other studies of three of our worst misses, which we looked for only afterwards, differ from those used by up to tenfold and lie nearer to ours, so these figures may overstate our errors up to twofold."], "members": [{"member": "NiPdSi (P-62m)", "note": "The mean Hall coefficient's sign depends on the scattering: r²SCAN's for equal paths is the opposite of that for equal times, and so may be wrong.", "r²SCAN": -1.16, "PBEsol": -1.24, "LAK": -1.18, "HSE06": -1.86, "r²SCAN with spin–orbit coupling": -1.15}, {"member": "NiPdP (P-62m)", "note": "In HSE06 the program warned of a possible lower state, with a gap or unpaired spins, though true metals can get that warning too. None was searched for. For a field along at least one axis, the Hall coefficient's sign depends on the scattering.", "r²SCAN": 0.828, "PBEsol": 1.16, "LAK": 0.642, "HSE06": 1.12, "r²SCAN with spin–orbit coupling": 1.04}, {"member": "NiPdAs (P-62m)", "note": "In HSE06 the program warned of a possible lower state, with a gap or unpaired spins, though true metals can get that warning too. None was searched for. In r²SCAN its bands' parts of the mean Hall coefficient for equal paths nearly cancel, so unequal scattering could change even its sign.", "r²SCAN": 0.613, "PBEsol": 1.12, "LAK": 0.22, "HSE06": 0.393, "r²SCAN with spin–orbit coupling": 0.721}], "agreement": {"margin": 0.05, "all methods": {"on_each_member's_sign": {"agree": 3, "disagree": 0}, "on_each_pair's_order": {"agree": 2, "disagree": 0, "too_close_to_tell": 1}}, "PBEsol against r²SCAN": {"on_each_member's_sign": {"agree": 3, "disagree": 0}, "on_each_pair's_order": {"agree": 2, "disagree": 0, "too_close_to_tell": 1}, "mean_difference": 0.253, "mean_absolute_difference_as_percent_of_the_mean_size": 35.3, "mean_absolute_difference_in_changes_between_members_as_percent_of_their_mean_size": 29.5}, "LAK against r²SCAN": {"on_each_member's_sign": {"agree": 3, "disagree": 0}, "on_each_pair's_order": {"agree": 3, "disagree": 0}, "mean_difference": -0.2, "mean_absolute_difference_as_percent_of_the_mean_size": 23.0, "mean_absolute_difference_in_changes_between_members_as_percent_of_their_mean_size": 18.8}, "HSE06 against r²SCAN": {"on_each_member's_sign": {"agree": 3, "disagree": 0}, "on_each_pair's_order": {"agree": 3, "disagree": 0}, "mean_difference": -0.209, "mean_absolute_difference_as_percent_of_the_mean_size": 46.6, "mean_absolute_difference_in_changes_between_members_as_percent_of_their_mean_size": 49.9}, "r²SCAN with spin–orbit coupling against r²SCAN": {"on_each_member's_sign": {"agree": 3, "disagree": 0}, "on_each_pair's_order": {"agree": 3, "disagree": 0}, "mean_difference": 0.11, "mean_absolute_difference_as_percent_of_the_mean_size": 12.7, "mean_absolute_difference_in_changes_between_members_as_percent_of_their_mean_size": 10.2}}}, {"quantity": "the transverse magnetoresistance at 295 K, in 10 T and for a path of 10 nm, in %", "methods_and_checks": ["Plane-wave PAW DFT, on perfect crystals at zero pressure, some of which may really be disordered, or stable only at another pressure or temperature. The main method is r²SCAN. Every method takes the main one's 0 K lattice. The transport is semiclassical, and the scattering isn't calculated: all states are assumed to have equal paths. It's a mean over three axes at right angles, and has no lab check."], "members": [{"member": "NiPdSi (P-62m)", "r²SCAN": 1.3, "PBEsol": 1.3, "LAK": 1.3, "HSE06": 1.3, "r²SCAN with spin–orbit coupling": 1.3}, {"member": "NiPdP (P-62m)", "note": "In HSE06 the program warned of a possible lower state, with a gap or unpaired spins, though true metals can get that warning too. None was searched for.", "r²SCAN": 2.0, "PBEsol": 2.0, "LAK": 1.8, "HSE06": 1.3, "r²SCAN with spin–orbit coupling": 1.9}, {"member": "NiPdAs (P-62m)", "note": "In HSE06 the program warned of a possible lower state, with a gap or unpaired spins, though true metals can get that warning too. None was searched for.", "r²SCAN": 2.2, "PBEsol": 2.1, "LAK": 1.9, "HSE06": 1.4, "r²SCAN with spin–orbit coupling": 2.1}], "agreement": {"margin": 0.01, "all methods": {"on_each_member's_sign": {"agree": 3, "disagree": 0}, "on_each_pair's_order": {"agree": 2, "disagree": 0, "too_close_to_tell": 1}}, "PBEsol against r²SCAN": {"on_each_member's_sign": {"agree": 3, "disagree": 0}, "on_each_pair's_order": {"agree": 3, "disagree": 0}, "mean_difference": -0.0333, "mean_absolute_difference_as_percent_of_the_mean_size": 1.8, "mean_absolute_difference_in_changes_between_members_as_percent_of_their_mean_size": 11.1}, "LAK against r²SCAN": {"on_each_member's_sign": {"agree": 3, "disagree": 0}, "on_each_pair's_order": {"agree": 3, "disagree": 0}, "mean_difference": -0.167, "mean_absolute_difference_as_percent_of_the_mean_size": 9.1, "mean_absolute_difference_in_changes_between_members_as_percent_of_their_mean_size": 33.3}, "HSE06 against r²SCAN": {"on_each_member's_sign": {"agree": 3, "disagree": 0}, "on_each_pair's_order": {"agree": 2, "disagree": 0, "too_close_to_tell": 1}, "mean_difference": -0.5, "mean_absolute_difference_as_percent_of_the_mean_size": 27.3, "mean_absolute_difference_in_changes_between_members_as_percent_of_their_mean_size": 88.9}, "r²SCAN with spin–orbit coupling against r²SCAN": {"on_each_member's_sign": {"agree": 3, "disagree": 0}, "on_each_pair's_order": {"agree": 3, "disagree": 0}, "mean_difference": -0.0667, "mean_absolute_difference_as_percent_of_the_mean_size": 3.6, "mean_absolute_difference_in_changes_between_members_as_percent_of_their_mean_size": 11.1}}}]}